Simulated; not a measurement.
{"formula": "Sr3Zn4In2", "space_group": "C2/m", "property": "plasma frequency and Fermi velocity", "method": {"name": "r²SCAN", "program": "The DFT code and BoltzTraP2 26.3.1", "known_error": "In our tests on 28 metals, its plasma frequencies missed the measured ones by 13% in the median and were mostly too high, most of all in the magnets Fe and FeSn, at 1.7 and 2.6 times the measured."}, "notes": ["BoltzTraP2 interpolated the bands from 1876 irreducible k-points. The sums over the Fermi surface are at 300 K, without spin–orbit coupling. The plasma frequency is Drude's, unscreened. All electrons are taken to have one mean free path λ, which isn't calculated. Correlations that make electrons heavier are left out."], "structure": {"cell": {"a": 11.628, "b": 4.729, "c": 9.135, "beta": 109.48}, "sites": [["Sr", "2a", 0, 0, 0], ["Sr", "4i", 0.357, 0, 0.3133], ["Zn", "4i", 0.0842, 0, 0.4236], ["Zn", "4i", 0.2722, 0, 0.9424], ["In", "4i", 0.3505, 0, 0.6869]], "relaxed_in": "r²SCAN", "starting_structure": "a calculated one from the Alexandria database"}, "values": {"plasma_frequency_eV": 3.55, "rms_fermi_velocity_1e5_m_per_s": 4.95, "resistivity_times_mean_free_path_1e-16_ohm_m2": 21.0, "lowest_plasma_frequency_eV": 3.03, "highest_plasma_frequency_eV": 3.99, "resistivity_times_mean_free_path_along_best_axis_1e-16_ohm_m2": 16.9, "resistivity_times_mean_free_path_along_worst_axis_1e-16_ohm_m2": 29.3}, "ground_state": {"method": "r²SCAN", "program": "dft", "energy_above_hull_meV_per_atom": 28, "magnetic_order": "none"}, "notes_on_the_results": {"notes": ["The plasma frequency is 3.99 eV along b, 3.57 at 17° from [101] and 3.03 at 2° from [10−1], with a root mean square of 3.55. On their own k-mesh, these sums have 0.52 states per eV and atom at the Fermi level.", "The resistivity times λ is 16.9 × 10⁻¹⁶ Ω m² along b, 20.3 at 9° from [101] and 29.3 at 5° from [10−1], with a harmonic mean of 21.0."]}, "run_times": {"this_property": ["r²SCAN single point with band energies, 7 runs (9 atoms, 240 k-points): from 13 s (bands at 104 k-points) to 43 s (bands at 1,876 k-points) on 16 vCPUs (AMD EPYC), summing to 2.9 min.", "BoltzTraP2, band interpolation and Boltzmann transport, 4 runs (9 atoms, 6 bands): from 5 s (104 irreducible k-points) to 22 s (1,876 irreducible k-points) on 4 vCPUs (AMD EPYC), summing to 40 s.", "Together these used 49 vCPU-minutes."]}}